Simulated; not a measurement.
{"formula": "SrTe3O8", "space_group": "P4_2/m", "property": "orbital make-up of the electronic states", "method": {"name": "r²SCAN, with Löwdin's projections of the states", "program": "our DFT code", "known_error": "In our tests on 61 crystals, our DFT code and VASP agreed within 0.05 eV on a centre and 1 point on a share nine times in ten, but another choice of orbitals often changes a share by 10 to 60% of itself, and typically moves a centre by 0.1 eV, or by 0.3 for an early metal's d and 0.7 for a metal's p."}, "notes": ["Our DFT code projects the states on free atoms' orbitals, made orthogonal by Löwdin's method, and our own script averages over energy, so counts and shares are approximate.", "A shell's centre is the mean energy of the middle 80% of its filled states, over all its element's atoms, and its marks are the means around their 10% and 90% points. Its count includes its share of the bonds, so a formally empty shell has one too.", "What a shell has below the lowest energy that is counted, as in the 2s bands of N, O and F, is left out, so its count can be short.", "Energies are from the valence-band top, and states are counted down to −12 eV, or −17 for Te 5s. A shell may have gaps between its marks, so its centre is a mean and needn't be a level. Weight in a distant band can pull a mark far out, and the centre too.", "The shares of the highest filled and the lowest empty state are means over any states that are degenerate with them. Those within 0.3 eV can differ, since a flatter band nearby can outweigh that state.", "The rest of the states lies in shells that aren't named, such as most elements' outer s, or in no orbital, as between the atoms. Most metals' empty p shells aren't projected on, so their neighbours' counts and shares take in part of that weight.", "The empty d shell of Sr is projected on for the shares, and not for the counts.", "The d shell of Sr is wide enough to take in part of the neighbours' states, so its weight in the filled states can be too high.", "These states are calculated without spin–orbit coupling, which would split Te 5p.", "The remaining notes are on the crystal's structure and ground state.", "The gap in r²SCAN is typically 20 to 30% too narrow, by our tests."], "structure": {"cell": {"a": 6.87, "c": 6.776}, "sites": [["Sr", "2e", 0, 0, 0.25], ["Te", "2c", 0, 0.5, 0], ["Te", "4j", 0.436, 0.2169, 0], ["O", "4j", 0.119, 0.2453, 0], ["O", "4j", 0.3231, 0.9541, 0], ["O", "8k", 0.1852, 0.5901, 0.1947]], "relaxed_in": "r²SCAN", "starting_structure": "a measured one from the Crystallography Open Database"}, "values": {"filled_shells": {"Te 5s": {"electrons_per_atom": 1.2, "centre_eV": -8.8, "lower_mark_eV": -11.5, "upper_mark_eV": -1.0}, "Te 5p": {"electrons_per_atom": 1.6, "centre_eV": -4.86, "lower_mark_eV": -7.4, "upper_mark_eV": -1.3}, "O 2p": {"electrons_per_atom": 5.0, "centre_eV": -2.82, "lower_mark_eV": -6.7, "upper_mark_eV": -0.9}}, "shares_within_0.3_eV_of_the_valence_band_top_percent": {"O 2p": 67, "Te 5p": 15, "Te 5s": 14, "the rest": 3}, "shares_within_0.3_eV_of_the_conduction_band_bottom_percent": {"O 2p": 34, "Te 5s": 25, "Te 5p": 24, "Sr 4d": 1, "the rest": 15}, "shares_of_the_highest_filled_state_percent": {"O 2p": 64, "Te 5p": 18, "Te 5s": 14, "the rest": 3}, "shares_of_the_lowest_empty_state_percent": {"O 2p": 31, "Te 5p": 28, "Te 5s": 24, "Sr 4d": 1, "the rest": 16}}, "ground_state": {"method": "r²SCAN", "program": "our DFT code", "energy_above_hull_meV_per_atom": 0, "magnetic_order": "none"}, "run_times": {"this_property": ["Our DFT code, r²SCAN single point with density of states, 2 runs (24 atoms, 4×4×4 k-mesh, 8×8×8 k-mesh for the density of states): 32 to 38 s each on 16 vCPUs (AMD EPYC).", "Of these, the runs added for the analysis of the shells (methods run: r²SCAN) used 10 vCPU-minutes.", "Of these, the runs added for the analysis of the band edges (methods run: r²SCAN) used 8.5 vCPU-minutes.", "A calculation may also rest on runs that weren't added for it."]}}